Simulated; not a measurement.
{"formula": "Ce3Pt3Bi4", "space_group": "I-43d", "property": "lattice thermal conductivity", "of": {"temperature_K": 300}, "method": {"name": "the phonons' Boltzmann equation with three-phonon, four-phonon and isotope scattering but none by electrons or spins, and wave-like tunnelling between branches, on forces from r²SCAN+rVV10", "program": "The DFT code, phono3py 4.13 and FourPhonon 1.3, with our own scripts for the force constants", "known_error": "In our test on six metals, against the lattice's part in published calculations that have the electrons' scattering, three came within 15% and three were about 2 to 4 times too high, and four carbides and nitrides that we checked for their high values were 4 to 9 times too high."}, "notes": ["The crystal is taken as perfectly ordered, and any mixing of its elements on one kind of site, as in a solid solution, would usually lower the conductivity, and greatly if their masses differ widely.", "The conductivity is a mean over directions, for the perfect lattice as it is at 0 K, whether or not that survives to this temperature.", "The force constants were fitted to the forces in 50 randomly displaced supercells, without the long-range forces of Born charges, which need a gap.", "The strongest bonds set the cubic forces' share, which says little of a loosely held atom.", "The carriers' medians are weighted by the heat that each mode carries, and that of the free path needn't be the product of the other two. These medians follow whichever modes still carry the heat, so more scattering can raise them.", "Branches are counted from the lowest at each wavevector.", "The phonons' mesh has 343 wavevectors, and a listed mode's share of the heat is that of all its equivalent wavevectors together. The modes nearest Γ also stand for the longer waves that the mesh misses, so their shares, and those of the lowest frequencies, depend on the mesh.", "Tunnelling between branches is in the conductivity, and is left out of the shares of the heat and of the medians.", "The heat capacity and the diffusivity too are the vibrations' alone.", "The supercells' electrons are smeared by 0.2 eV, which weakens any anomaly that comes from the Fermi surface.", "Wavevectors q are in the reciprocal axes of the conventional cell.", "The vibrations are calculated without spin–orbit coupling, which can shift them with such heavy atoms.", "The remaining notes are on the crystal's structure and ground state.", "r²SCAN leaves the 4f electron of trivalent Ce at the Fermi level, which can make an insulator a metal. A partly filled 4f shell has several states in r²SCAN, and a calculation can end in one that is up to 0.1 eV per atom above the lowest."], "caution": "Some of these results are doubtful; see the notes after them.", "values": {"conductivity_W_per_m_K": 1.5, "isotopically_pure_conductivity_W_per_m_K": 1.5, "conductivity_in_100_nm_grains_W_per_m_K": 1.0, "frequency_below_which_heat_is_carried_in_100_nm_grains_cm-1": {"50%": 32, "90%": 83}, "percent_of_heat_by_the_lowest_three_branches_in_100_nm_grains": 78, "lattice_thermal_diffusivity_mm2_per_s": 0.93, "isochoric_heat_capacity_MJ_per_m3_K": 1.62, "heat_carriers": {"median_free_path_nm": 44, "median_speed_km_per_s": 1.6, "median_lifetime_ps": 19, "percent_of_heat_capacity_that_carries_half_the_heat": 0.62}, "frequency_below_which_heat_is_carried_cm-1": {"50%": 27, "90%": 54}, "percent_of_heat_by_frequency_cm-1": {"0 to 20": 26, "20 to 30": 33, "30 to 40": 20, "40 to 50": 10, "50 to 60": 2, "60 to 70": 0, "70 to 80": 1, "80 to 90": 1, "90 to 100": 1, "over 100": 5}, "percent_of_heat_by_branch": {"1": 26, "2": 26, "3": 34, "4": 2, "5": 1, "6": 1, "7 to 60": 12}, "modes_that_carry_the_most_heat": [{"branch": 3, "at": "q = (1/7, 1/7, 0)", "equivalent_wavevectors": 12, "frequency_cm-1": 21, "speed_km_per_s": 3.1, "lifetime_ps": 40, "percent_of_heat": 15.0}, {"branch": 3, "at": "q = (2/7, 1/7, 1/7)", "equivalent_wavevectors": 24, "frequency_cm-1": 36, "speed_km_per_s": 2.7, "lifetime_ps": 20, "percent_of_heat": 8.4}, {"branch": 2, "at": "q = (1/7, 1/7, 0)", "equivalent_wavevectors": 12, "frequency_cm-1": 11, "speed_km_per_s": 1.7, "lifetime_ps": 71, "percent_of_heat": 7.7}, {"branch": 1, "at": "q = (1/7, 1/7, 0)", "equivalent_wavevectors": 12, "frequency_cm-1": 11, "speed_km_per_s": 1.6, "lifetime_ps": 66, "percent_of_heat": 6.8}, {"branch": 1, "at": "q = (2/7, 1/7, 1/7)", "equivalent_wavevectors": 24, "frequency_cm-1": 19, "speed_km_per_s": 1.6, "lifetime_ps": 29, "percent_of_heat": 4.2}, {"branch": 2, "at": "q = (2/7, 1/7, 1/7)", "equivalent_wavevectors": 24, "frequency_cm-1": 19, "speed_km_per_s": 1.6, "lifetime_ps": 27, "percent_of_heat": 4.1}, {"branch": 3, "at": "q = (2/7, 0, 0)", "equivalent_wavevectors": 6, "frequency_cm-1": 30, "speed_km_per_s": 2.9, "lifetime_ps": 29, "percent_of_heat": 4.1}, {"branch": 1, "at": "q = (3/7, 2/7, 1/7)", "equivalent_wavevectors": 48, "frequency_cm-1": 28, "speed_km_per_s": 1.4, "lifetime_ps": 16, "percent_of_heat": 3.2}], "heat_capacity_weighted_anharmonic_linewidth_percent_of_frequency": 1.8, "cubic_forces_at_classical_thermal_displacements_percent_of_harmonic": 23, "four_phonon_percent_of_heat_carrying_phonons_scattering": 5, "tunnelling_percent_of_conductivity": 12}, "structure": {"cell": {"a": 10.028}, "sites": [["Ce", "12a", 0.375, 0, 0.25], ["Pt", "12b", 0.875, 0, 0.25], ["Bi", "16c", 0.0865, 0.0865, 0.0865]], "relaxed_in": "r²SCAN+rVV10", "starting_structure": "a calculated one from the Materials Project"}, "ground_state": {"method": "r²SCAN+rVV10", "program": "dft", "energy_above_hull_meV_per_atom": 9, "magnetic_order": "antiferromagnetic", "kind_of_order_is_decided_in_this_method": false}, "notes_on_the_results": {"notes": ["Its phonons live so long that scattering by electrons, which is left out, may well dominate. So the conductivity may be several times too high, and fall too fast with temperature.", "The forces are those of the antiferromagnetic state that was calculated, at 0 K. Its spins then have less symmetry than the crystal, so the fit averages the force constants over their domains, and misses the harmonic forces by 2.5%. Heat that the spins carry is left out, and so is their scattering of phonons. That scattering would lower the lattice's part, above all where the spins are disordered.", "In r²SCAN+rVV10 the crystal has no gap, or one of under 0.1 eV. Heat that electrons carry, which is most of a good metal's, is left out, and so is their scattering of phonons. In our test, InAs, InSb and black phosphorus, whose calculated gaps are under 0.1 eV, came within 13% of their measured conductivities. Cu, TiC and θ-TaN came within 15% of the lattice's part in published calculations that have that scattering, but W was 4 times as high. Al was about 2 to 3.5 times as high as published even without it. TiN, HfN, TaC and NbC, which were checked for their high values, were 4 to 9 times as high as published lattice parts.", "The conductivity would be 5% higher without four-phonon scattering, and unchanged in the relaxation-time approximation.", "Our own correction for the longest sound waves, which phono3py's mesh samples poorly, gives 15% of the conductivity.", "The grains' walls are taken to scatter every phonon. The conductivity in grains includes 0.18 W/(m K) of tunnelling, which was calculated again with the walls' scattering added to the modes' widths.", "Tunnelling isn't calculated again for the mean values without four-phonon scattering and with one isotope of each element, but is held at 0.18 W/(m K).", "By the fitted force constants, the lowest optical mode at Γ is 46 cm⁻¹, with 57% of its kinetic energy on Pt, 31% on Bi and 11% on Ce; and the lowest mode of the waves that double the cell, at N, is 35 cm⁻¹, moving the atoms mostly across the wavevector, with 42% of its kinetic energy on Bi, 41% on Pt and 17% on Ce. Under 40 cm⁻¹ the fit can be off by tens of cm⁻¹, and can hide a weak instability. A mode can be low because its atoms are heavy, so these shares needn't show which atom is held most loosely.", "The fitted force constants give no imaginary phonon.", "Its stability wasn't tested further by a spectrum from frozen waves.", "The remaining notes are on the crystal's structure and ground state.", "The magnetic order is undecided, since the lowest states are too close to rank with confidence. Only some starts reach its moments, and DFT often gives such a metal moments that the real one lacks, so this one's may not be real.", "In its magnetic order, a distortion shifts atoms by up to 0.01 Å, which is averaged out in the structure that is given."]}, "run_times": {"this_property": ["Drawing of randomly displaced supercells: 1 s on 4 vCPUs (AMD EPYC).", "r²SCAN+rVV10 single point, 54 runs (spin-polarised): from 2.4 min (60 atoms, 18 k-points) to 24 min (80 atoms, 12 k-points) on 16 vCPUs, summing to 8.0 h.", "phono3py and FourPhonon, phonon Boltzmann transport with three-phonon scattering and randomly sampled four-phonon processes, after a fit of force constants to given forces (20 atoms, 343 three-phonon q-points): 75 s on 16 vCPUs (Intel Xeon).", "Together these used 128 vCPU-hours."]}}